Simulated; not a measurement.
{"formula": "V6O13", "space_group": "C2/m", "property": "surface energy and work function", "of": {"face": "(0 0 1)", "termination": "2 O, with O at 0.21 Å beneath it as cut"}, "method": {"name": "r²SCAN on a slab", "program": "dft", "known_error": "In our r²SCAN tests on four faces of Fe and Ni, work functions were 0.25 to 1.0 eV too low, and Fe's mean surface energy matched measurement; other magnets' are untested."}, "notes": ["The slab was started in the crystal's magnetic order, and no other was tried at the face.", "The surface stress is rough: in our test on one face of a metal, it went from 0.8 to 1.9 N/m with the mesh and the thickness.", "The moments are sizes, for each element's outermost atoms, however deep those lie. Each is within a sphere whose radius is about 0.4 of its atom's shortest bond, so a change in that bond at the face changes the value by that alone.", "The cut breaks 18.4 V–O (2.30 Å) bonds per nm², for the two new faces together.", "The slab's atoms weren't shaken in DFT, so any distortion that orders the orbitals at the face may have been missed. In our tests with a U on six faces whose ions have a choice of orbitals, shaking lowered two surface energies, by 12 and 23%.", "The slab is bare and stoichiometric. A learned potential (PET-OMat) chose its cut and starting positions, from which r²SCAN relaxed it. A reconstruction may have been missed, and no other thickness was tried.", "The remaining notes are on the crystal's structure and ground state.", "Without a U, r²SCAN can turn an insulating oxide or halide with moments into a metal.", "r²SCAN can give a metal moments that are too large, or that the real one lacks, and can choose the wrong order."], "caution": "Some of these results are doubtful; see the notes after them.", "structure": {"cell": {"a": 11.865, "b": 3.656, "c": 10.13, "beta": 100.76}, "sites": [["V", "4i", 0.0878, 0, 0.6381], ["V", "4i", 0.1471, 0, -0.0005], ["V", "4i", 0.2103, 0, 0.3628], ["O", "2a", 0, 0, 0], ["O", "4i", 0.0628, 0, 0.4075], ["O", "4i", 0.1135, 0, 0.8038], ["O", "4i", 0.1766, 0, 0.1982], ["O", "4i", 0.2513, 0, 0.5937], ["O", "4i", 0.32, 0, 0.9991], ["O", "4i", 0.3793, 0, 0.3856]], "relaxed_in": "r²SCAN", "starting_structure": "a measured one from the Crystallography Open Database", "slab": {"atoms": 38, "thickness_A": 19.9, "surface_cell": {"a": 3.66, "b": 6.21, "gamma": 107.1}}}, "values": {"surface_energy_J_per_m2": 0.4, "work_function_eV": 5.24, "tensile_surface_stress_averaged_over_directions_N_per_m": 3.8, "outer_atoms_move_out_from_slab_middle_A": {"O": 0.0}, "moment_within_spheres_of_topmost_atoms_μB": {"V": 0.41}, "their_moment_within_spheres_in_the_crystal_μB": {"V": 0.46}}, "ground_state": {"method": "r²SCAN", "program": "dft", "energy_above_hull_meV_per_atom": 0, "magnetic_order": "ferromagnetic", "kind_of_order_is_decided_in_this_method": false}, "notes_on_the_results": {"notes": ["The atoms of so soft a crystal can stay where the learned potential left them, with forces under the limit, so the outer atoms' moves are unsure.", "In r²SCAN+U (U = 1 eV on V) the crystal is a metal. Here it's relaxed and cut without the U, which our slabs keep only for closed shells, or for magnets with a clear gap. The slab's d or f electrons may still have settled in other orbitals than the crystal's, which isn't checked directly.", "The remaining notes are on the crystal's structure and ground state.", "The magnetic order is undecided, since the lowest states are too close to rank with confidence."]}, "run_times": {"this_property": ["The learned potential PET-OMat, first guess at the structure, which DFT may not use (19 atoms): 9 s on 4 vCPUs (AMD EPYC).", "The learned potential PET-OMat, screening and relaxations of candidate slabs, 4 runs: from 2.8 min (at most 96 atoms, 1 face) to 5.0 min (at most 96 atoms, 12 faces) on 16 vCPUs (AMD EPYC), summing to 16 min.", "r²SCAN relaxation in a fixed cell, 5 runs (spin-polarised, cell with vacuum): from 11 min (38 atoms, 60 k-points, 7 steps) to 1.7 h (76 atoms, 20 k-points, 26 steps) on 16 vCPUs (AMD EPYC), summing to 3.6 h.", "r²SCAN single point, 8 runs (spin-polarised): from 2.8 min (19 atoms, 900 k-points) to 10 min (76 atoms, 45 k-points, cell with vacuum) on 16 vCPUs (AMD EPYC), summing to 42 min.", "r²SCAN single point, 2 runs (38 atoms, 540 k-points, spin-polarised): 4.7 to 9.3 min each on 32 vCPUs.", "Together these used 80 vCPU-hours.", "These runs were for 5 cuts of its faces together."]}}